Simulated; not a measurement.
{"material": "amorphous SiO₂/largely crystalline HfO₂ with an oxide layer of 50% B and 50% Y", "family": "dipole layers between amorphous silica and largely crystalline hafnia", "design": {"dopant": "B", "codopant": "Y", "share": 50}, "added_cations_1e14_per_cm2": {"B": 3.63, "Y": 3.63}, "method": "Learned potentials made this structure. NEP89 quenched the two films, and PET-MAD relaxed them, and then, with every mass set to 25 u, melted the middle of the stack at 5000 K, held it at 3200 K for 4.5 ps, cooled it to 1400 K in 9 ps and then to 100 K, and relaxed it. r²SCAN at 500 eV (PAW, Γ point, dipole correction) then relaxed it for up to 12 steps, towards 0.12 eV/Å. Atoms tagged 0 stayed where the potentials put them, and those tagged 2 moved as one body. The undoped stacks' and crystalline oxides' values were calculated beforehand in the DFT code, with the same PAW files. A threshold shift is the vacuum step of a blank, which is the same stack with a layer of HfO₂, less this stack's.", "check_against_measurements": "This method missed its check: for six elements, differences between mean shifts were 0.32 V off, where 0.25 was allowed and predicting no change gives 0.44. That supports a large change's direction, and not its size. The other quantities are unchecked. No measured shift was compared for B. Measured with Y alone, in other stacks: −0.14 V for 0.1 nm of its oxide, and −0.22 V for 0.7 nm (Zheng et al., IEEE Transactions on Electron Devices, 2022).", "limits": "There is no silicon channel, gate metal or fixed charge, and the layer was put at the interface by hand. The potentials have no explicit long-range electrostatics. PET-MAD's energies favour large dipoles more than r²SCAN's do, so it probably exaggerates differences between layers. The slab's free faces can set its gap. The melt's height is fixed by an assumed volume for each oxide, which the added thickness mostly repeats.", "note": "This is one small glass. Its step scatters from glass to glass by 0.6 to 1.2 V, depending on the layer, so only the mean of many is a prediction. A state's shares are as the DFT code divides it among the atoms, and another division would give other shares.", "zero_of_the_shifts": "The blank only adds HfO₂ to HfO₂, which should shift nothing, yet its vacuum step lies 0.26 ± 0.05 V from that of the stack with no layer, for an unknown cause. So the zero of these shifts is unsure by about that much, and those from the blank were mostly more negative than the measured ones. This layer's mean shift is negative from the blank and positive from the stack with no layer, so the calculation doesn't show which way it moves a threshold.", "threshold_shift_of_all_cells_V": {"mean": -0.194, "standard_error": 0.08, "cells": 128, "mean_from_the_stack_with_no_layer": 0.071}, "r2SCAN": {"vacuum_step_hafnia_less_silica_eV": -2.209, "slab_gap_eV": 3.79, "highest_filled_state_shares": {"Si": 0.05, "O": 0.95, "Hf": 0.0, "Y": 0.0, "B": 0.0}, "lowest_empty_state_shares": {"Si": 0.0, "O": 0.42, "Hf": 0.57, "Y": 0.0, "B": 0.0}, "threshold_shift_V": 0.813, "largest_force_left_eV_per_angstrom": 0.455, "dopants": {"B": {"effective_coordination_number": 2.98, "oxygen_bond_angstrom": 1.377, "share_of_its_oxygens_on_Si": 0.08, "share_of_its_oxygens_on_Hf": 0.67}, "Y": {"effective_coordination_number": 5.01, "oxygen_bond_angstrom": 2.261, "share_of_its_oxygens_on_Si": 0.39, "share_of_its_oxygens_on_Hf": 0.5}}, "Si_O_Si_bridges": 45, "oxygens_on_one_Si": 7, "O_O_bonds": 0}, "structure_from_the_learned_potentials": {"cell_angstrom": [10.5, 10.5, 29.0], "elements": "Si O O Si O O O O O O O O O O Si O O O O Si O Si O Si O O O Si O O Si O Si Si O O O O O Si O O Si Si Si Si Si O O O O O O Si Si O O O Si Si Si Si O O O O O O Si Si O O O O Hf O O Hf Hf O O Hf O O O O O Hf Hf O O Hf Hf O O Hf O O O O O Hf O O O Hf Hf Hf O O Hf O O O Hf O O O O O O O O Hf O Hf Hf Hf Hf O O O O O O O O Hf Hf Hf Hf O O O O Y B O B O O O O B Y Y Y O O O O B O O", "tags": "10011111001101001000000010101101100110010001010000011001001111001111100122122122222111111222112121112121222112121222112211221121211122121222111111111111111111111111", "positions_angstrom": [[5.329, 5.213, 10.078], [6.033, 1.217, 6.438], [3.886, 8.082, 8.754], [7.068, 7.5, 14.139], [0.765, 1.717, 11.936], [7.38, 2.103, 15.168], [10.167, 0.446, 9.932], [7.641, 3.322, 12.247], [4.447, 2.524, 8.164], [1.002, 2.716, 5.401], [6.188, 6.166, 13.678], [9.381, 0.057, 12.53], [8.086, 0.843, 8.123], [1.378, 7.929, 9.798], [3.244, 1.565, 8.694], [6.092, 9.52, 7.97], [1.06, 4.284, 12.202], [9.304, 9.105, 8.172], [6.905, 5.936, 6.166], [1.547, 9.244, 6.004], [5.449, 5.414, 8.416], [9.769, 4.477, 8.633], [0.288, 3.91, 7.533], [2.596, 6.413, 6.128], [4.979, 1.382, 11.688], [10.462, 9.365, 5.725], [7.845, 9.862, 10.317], [6.982, 0.121, 7.14], [4.422, 9.494, 12.87], [6.884, 5.171, 10.51], [2.14, 1.703, 6.016], [4.54, 6.314, 10.965], [5.419, 10.335, 11.863], [4.805, 9.402, 8.941], [7.857, 9.764, 6.072], [8.846, 3.594, 9.686], [5.215, 9.519, 10.481], [8.753, 5.523, 7.943], [1.642, 5.239, 5.53], [1.449, 2.868, 12.867], [5.622, 3.816, 6.265], [9.032, 7.354, 6.109], [8.516, 5.862, 6.379], [8.229, 9.399, 11.883], [4.952, 2.414, 6.614], [0.163, 0.328, 11.48], [9.152, 8.893, 6.537], [4.192, 6.049, 6.108], [2.104, 0.169, 5.464], [2.278, 7.878, 5.422], [9.487, 4.816, 5.518], [2.879, 1.957, 10.195], [1.232, 9.608, 11.74], [5.515, 5.344, 6.781], [2.284, 7.912, 8.505], [3.819, 0.986, 15.185], [2.138, 6.531, 7.682], [2.01, 1.713, 7.652], [8.866, 10.318, 9.166], [0.615, 8.187, 11.185], [0.255, 5.384, 11.361], [8.114, 4.27, 11.033], [3.814, 0.082, 8.532], [1.738, 9.137, 7.608], [0.31, 5.208, 9.736], [9.544, 8.43, 11.191], [4.672, 3.797, 10.625], [0.948, 6.774, 11.954], [3.93, 2.54, 11.304], [0.465, 4.179, 5.943], [3.65, 2.209, 5.666], [7.792, 8.113, 12.842], [7.32, 10.078, 23.533], [2.072, 3.066, 23.55], [7.62, 8.493, 19.433], [2.072, 10.071, 23.538], [4.515, 6.564, 23.599], [2.354, 8.439, 19.479], [5.944, 3.067, 22.059], [9.759, 3.07, 23.596], [7.319, 3.074, 23.526], [0.699, 10.072, 22.066], [9.761, 6.574, 23.59], [2.872, 8.197, 14.571], [4.821, 3.71, 15.67], [8.653, 10.405, 19.001], [5.186, 10.228, 16.871], [4.714, 1.868, 16.663], [7.487, 4.778, 19.429], [2.072, 6.574, 23.549], [4.515, 3.061, 23.594], [0.701, 3.073, 22.075], [2.176, 4.972, 19.479], [6.22, 3.094, 19.972], [10.084, 4.821, 21.781], [5.083, 6.486, 18.194], [2.108, 8.319, 21.587], [0.913, 9.932, 19.884], [9.036, 8.244, 17.926], [8.738, 4.881, 14.963], [7.356, 8.321, 21.582], [10.03, 6.517, 18.224], [10.083, 8.323, 21.775], [0.89, 6.477, 19.907], [2.111, 4.824, 21.594], [8.614, 8.322, 23.164], [3.364, 1.314, 23.172], [7.277, 1.378, 19.496], [3.427, 6.582, 19.418], [7.358, 4.829, 21.577], [2.24, 1.172, 19.406], [4.515, 10.064, 23.597], [8.213, 7.17, 15.24], [9.761, 10.072, 23.589], [8.611, 1.322, 23.16], [7.355, 1.322, 21.575], [3.41, 10.034, 19.288], [6.104, 6.549, 19.953], [10.083, 1.325, 21.776], [4.828, 1.315, 21.775], [3.639, 5.359, 17.038], [6.181, 8.284, 17.965], [4.833, 4.818, 21.784], [3.364, 8.314, 23.172], [3.518, 2.161, 18.189], [4.263, 9.573, 14.865], [8.611, 4.821, 23.164], [10.253, 9.895, 17.787], [5.945, 10.067, 22.064], [1.213, 3.115, 19.883], [6.316, 5.046, 17.846], [4.036, 8.146, 17.16], [2.108, 1.326, 21.587], [4.832, 8.315, 21.781], [1.024, 4.824, 17.909], [7.321, 6.573, 23.543], [8.78, 2.844, 19.561], [0.702, 6.572, 22.072], [5.95, 6.568, 22.069], [3.367, 4.815, 23.177], [10.207, 3.127, 18.223], [10.305, 6.41, 16.062], [6.32, 10.11, 19.977], [0.828, 2.578, 14.315], [0.747, 1.281, 18.054], [6.959, 4.088, 14.112], [9.099, 6.105, 15.383], [6.893, 10.318, 12.477], [7.72, 2.116, 16.484], [9.056, 2.226, 16.78], [8.595, 6.609, 19.7], [3.074, 2.838, 12.652], [5.904, 8.417, 14.819], [5.129, 8.991, 17.377], [4.171, 6.908, 12.964], [9.612, 1.313, 14.572], [2.072, 6.865, 16.001], [9.183, 5.316, 11.715], [1.18, 8.166, 17.812], [9.006, 4.796, 18.012], [6.748, 1.92, 17.463], [3.994, 4.808, 15.769], [3.461, 5.505, 14.713], [10.026, 10.254, 15.929]]}, "structure_after_r2SCAN": {"cell_angstrom": [10.5, 10.5, 29.0], "elements": "Si O O Si O O O O O O O O O O Si O O O O Si O Si O Si O O O Si O O Si O Si Si O O O O O Si O O Si Si Si Si Si O O O O O O Si Si O O O Si Si Si Si O O O O O O Si Si O O O O Hf O O Hf Hf O O Hf O O O O O Hf Hf O O Hf Hf O O Hf O O O O O Hf O O O Hf Hf Hf O O Hf O O O Hf O O O O O O O O Hf O Hf Hf Hf Hf O O O O O O O O Hf Hf Hf Hf O O O O Y B O B O O O O B Y Y Y O O O O B O O", "tags": "10011111001101001000000010101101100110010001010000011001001111001111100122122122222111111222112121112121222112121222112211221121211122121222111111111111111111111111", "positions_angstrom": [[5.34, 5.178, 10.04], [6.033, 1.217, 6.438], [3.886, 8.082, 8.754], [6.834, 7.379, 13.847], [0.618, 1.664, 12.156], [7.198, 2.065, 14.734], [10.168, 0.475, 9.915], [8.053, 2.919, 12.183], [4.447, 2.524, 8.164], [1.002, 2.716, 5.401], [6.073, 6.007, 13.336], [9.292, -0.007, 12.408], [8.086, 0.843, 8.123], [1.416, 7.884, 9.83], [3.244, 1.565, 8.694], [6.092, 9.52, 7.97], [1.185, 4.234, 11.922], [9.304, 9.105, 8.172], [6.905, 5.936, 6.166], [1.547, 9.244, 6.004], [5.449, 5.414, 8.416], [9.769, 4.477, 8.633], [0.288, 3.91, 7.533], [2.596, 6.413, 6.128], [5.166, 1.618, 11.485], [10.462, 9.365, 5.725], [7.799, 9.871, 10.254], [6.982, 0.121, 7.14], [4.196, 10.062, 12.827], [6.815, 4.708, 10.608], [2.14, 1.703, 6.016], [4.758, 6.463, 10.8], [5.394, 10.522, 11.803], [4.805, 9.402, 8.941], [7.857, 9.764, 6.072], [8.942, 3.462, 9.6], [5.152, 9.574, 10.506], [8.753, 5.523, 7.943], [1.642, 5.239, 5.53], [1.452, 2.93, 12.839], [5.622, 3.816, 6.265], [9.032, 7.354, 6.109], [8.516, 5.862, 6.379], [8.145, 9.366, 11.792], [4.952, 2.414, 6.614], [0.12, 0.291, 11.462], [9.152, 8.893, 6.537], [4.192, 6.049, 6.108], [2.104, 0.169, 5.464], [2.278, 7.878, 5.422], [9.487, 4.816, 5.518], [2.82, 1.9, 10.2], [1.181, 9.578, 11.72], [5.515, 5.344, 6.781], [2.284, 7.912, 8.505], [3.235, 0.877, 15.358], [2.138, 6.531, 7.682], [2.01, 1.713, 7.652], [8.867, 10.326, 9.145], [0.56, 8.161, 11.155], [0.236, 5.368, 11.291], [8.23, 3.99, 10.979], [3.814, 0.082, 8.532], [1.738, 9.137, 7.608], [0.267, 5.301, 9.675], [9.497, 8.395, 11.096], [4.359, 3.964, 10.623], [0.851, 6.751, 11.974], [3.864, 2.572, 11.253], [0.465, 4.179, 5.943], [3.65, 2.209, 5.666], [7.671, 8.021, 12.64], [7.408, 10.213, 22.88], [2.16, 3.202, 22.898], [7.743, 8.691, 18.79], [2.16, 10.207, 22.886], [4.604, 6.699, 22.947], [2.477, 8.595, 18.736], [6.033, 3.202, 21.406], [9.848, 3.206, 22.944], [7.408, 3.21, 22.874], [0.788, 10.208, 21.414], [9.849, 6.709, 22.938], [2.678, 8.082, 14.223], [4.711, 3.636, 15.137], [8.771, 10.542, 18.402], [5.4, 10.357, 16.189], [4.552, 1.927, 16.29], [7.515, 4.916, 18.789], [2.16, 6.709, 22.896], [4.604, 3.197, 22.942], [0.79, 3.209, 21.423], [2.265, 5.076, 18.811], [6.307, 3.246, 19.355], [10.173, 4.957, 21.128], [5.164, 6.632, 17.538], [2.196, 8.455, 20.934], [1.01, 10.043, 19.229], [9.119, 8.414, 17.283], [8.494, 4.801, 14.576], [7.444, 8.457, 20.929], [10.068, 6.689, 17.655], [10.171, 8.458, 21.122], [0.973, 6.591, 19.265], [2.199, 4.96, 20.941], [8.702, 8.458, 22.511], [3.452, 1.45, 22.519], [7.415, 1.522, 18.884], [3.498, 6.696, 18.759], [7.446, 4.965, 20.925], [2.222, 1.343, 18.807], [4.603, 10.2, 22.944], [7.844, 7.038, 15.061], [9.849, 10.208, 22.937], [8.699, 1.457, 22.508], [7.443, 1.458, 20.922], [3.455, 10.282, 18.566], [6.14, 6.621, 19.298], [10.172, 1.46, 21.124], [4.916, 1.45, 21.122], [3.72, 5.515, 16.358], [6.332, 8.408, 17.329], [4.922, 4.954, 21.131], [3.452, 8.449, 22.52], [3.514, 2.57, 17.822], [3.897, 9.583, 14.691], [8.7, 4.957, 22.511], [10.343, 10.035, 17.094], [6.034, 10.203, 21.412], [1.177, 3.296, 19.249], [6.368, 5.168, 17.18], [4.102, 8.449, 16.75], [2.196, 1.462, 20.934], [4.92, 8.451, 21.129], [1.126, 5.007, 17.199], [7.41, 6.708, 22.89], [8.874, 2.987, 18.96], [0.79, 6.708, 21.419], [6.039, 6.704, 21.416], [3.455, 4.95, 22.524], [10.237, 3.272, 17.564], [10.08, 6.42, 15.478], [6.404, 10.252, 19.324], [0.752, 2.982, 14.27], [0.757, 1.441, 17.432], [6.763, 3.957, 13.667], [8.815, 6.028, 15.005], [6.83, 10.286, 12.449], [7.577, 2.156, 16.027], [8.909, 2.339, 16.3], [8.644, 6.791, 19.083], [3.052, 2.668, 12.662], [5.48, 8.194, 14.295], [5.3, 9.178, 16.823], [4.131, 6.94, 12.741], [9.433, 1.655, 14.029], [1.764, 6.498, 15.288], [9.177, 5.166, 11.655], [1.238, 8.259, 17.13], [9.076, 4.952, 17.456], [6.629, 2.02, 17.018], [3.944, 4.788, 15.18], [3.3, 5.314, 14.079], [9.988, 10.524, 15.314]]}, "run_times": ["melt and quench of 2 cells with the learned potential PET-MAD, 64 runs (164 atoms): 2,114 to 5,485 s each on 4 vCPUs (AMD EPYC, Intel Xeon).", "r²SCAN relaxation, 128 runs (164 atoms): 118 to 1,173 s each on 16 vCPUs (AMD EPYC, Intel Xeon).", "HSE06 single point, 4 runs (164 atoms): 602 to 1,145 s each on 16 vCPUs (Intel Xeon)."]}